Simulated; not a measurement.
{"formula": "Ag2Ir2O7", "space_group": "Fd-3m", "property": "relaxed structure and formation energy", "method": {"name": "r²SCAN", "program": "our DFT code", "known_error": "On oxides and halides in our tests, it missed measured formation enthalpies by 0.07 eV per atom and volumes by 1% on average. Its competing phases and elements may have used any of our builds. Put on one zero, their energies agreed within 0.13 meV per atom in nine of ten, but about one magnetic run in fifty ended in another state."}, "notes": ["A learned potential took the relaxation's first steps, and DFT finished it. No distortion of lower symmetry was looked for, except any that an order of spins or orbitals brings, so the crystal may be unstable against one.", "The values with spin–orbit coupling rest on a further run, with no atom moved and the spins started along c. All the others leave it out. In our tests on six compounds, our DFT code and VASP differed by 0.01 eV per atom on average in the coupling's effect on the formation energy.", "The hull is built from a list of measured and predicted phases of these elements, in the same method. Most of those were relaxed by a learned potential and then loosely by DFT, which in a few left the potential's cell as it was.", "In our tests the cohesive energies of 22 transition metals missed by 0.4 eV per atom on average, and a compound carries its elements' errors in proportion.", "The states at the Fermi level are averaged over about 0.1 eV.", "A label such as O1 counts that element's sites, in the structure's order.", "The formation energy is relative to fcc Ag, fcc Ir and O₂ molecules.", "Our list of phases has no other structure of this formula, so none was compared.", "Without a U, r²SCAN can turn an insulating oxide or halide with moments into a metal.", "r²SCAN can give a metal moments that are too large, or that the real one lacks, and can choose the wrong order."], "caution": "Some of these results are doubtful; see the notes after them.", "values": {"formation_energy_eV_per_atom": -0.6, "energy_above_hull_meV_per_atom": 0, "cohesive_energy_eV_per_atom": 4.22, "band_gap_eV": 0.0, "states_at_fermi_level_per_eV_per_atom": 0.79, "unenhanced_sommerfeld_coefficient_mJ_per_K2_per_mol_of_atoms": 1.85, "density_g_per_cm3": 9.25, "volume_Å3_per_atom": 11.62, "magnetic_order": "ferromagnetic", "kind_of_order_is_decided_in_this_method": false, "net_moment_μB_per_formula_unit": 0.81, "formation_energy_with_spin_orbit_eV_per_atom": -0.623, "band_gap_with_spin_orbit_eV": 0.0, "dimensions_of_bonding": 3, "is_polar": false, "nearest_neighbours_Å": {"Ir–O": 1.93, "Ag–O": 2.18}, "neighbours": {"Ag": "8 O (2 at 2.18 and 6 at 2.52 Å, the nearest two 180° apart)", "Ir": "6 O at 1.93 Å [IrO₆ octahedron, angles 86 to 94°]", "O1": "4 Ag at 2.18 Å", "O2": "2 Ir at 1.93 Å (135° apart) and 2 Ag at 2.52 Å"}, "shortest_distances_of_other_pairs_Å": {"Ag–Ag": 3.56, "Ag–Ir": 3.56, "Ir–Ir": 3.56}, "lowest_mixture_of_other_formulas": [{"formula": "Ag2IrO4", "space_group": "C2/m", "share_of_atoms": 0.636, "formation_energy_eV_per_atom": -0.501, "structure_is_from": "Alexandria"}, {"formula": "IrO2", "space_group": "P4_2/mnm", "share_of_atoms": 0.273, "formation_energy_eV_per_atom": -0.949, "structure_is_from": "the Materials Project"}, {"formula": "O2", "space_group": "C2/m", "share_of_atoms": 0.091, "formation_energy_eV_per_atom": -0.028, "structure_is_from": "the Materials Project"}], "energy_above_that_mixture_meV_per_atom": -20}, "structure": {"origin_choice": 2, "cell": {"a": 10.075}, "sites": [["Ag", "16c", 0, 0, 0], ["Ir", "16d", 0.5, 0.5, 0.5], ["O", "8a", 0.125, 0.125, 0.125], ["O", "48f", 0.4271, 0.125, 0.125]], "relaxed_in": "r²SCAN", "before_relaxation": {"source": "a calculated one from the Alexandria database", "space_group": "Fd-3m", "origin_choice": 2, "cell": {"a": 10.218}, "sites": [["Ag", "16c", 0, 0, 0], ["Ir", "16d", 0.5, 0.5, 0.5], ["O", "8a", 0.125, 0.125, 0.125], ["O", "48f", 0.427, 0.125, 0.125]]}}, "notes_on_the_results": {"notes": ["Through its 8 O, Ag shares edges with 6 Ag and 6 Ir. Through its 6 O, Ir shares edges with 6 Ag, and corners with 6 Ir (Ir–O–Ir 135°).", "The relaxed crystal is itself among the listed phases, one from Alexandria.", "The magnetic order is undecided, since the lowest states are too close to rank with confidence.", "Its states at the Fermi level have no value with spin–orbit coupling, since the ground state and the further runs with it and without it don't all have the same net moment, which may or may not be the coupling's doing.", "Spin–orbit coupling takes its largest spin moment from 0.37 to 0.07 μB."]}, "run_times": {"relaxation_and_ground_state": ["The learned potential PET-MAD, first guess at the structure, which DFT may not use (22 atoms): 10 s on 4 vCPUs (Intel Xeon).", "Our DFT code, r²SCAN single point, 6 runs (22 atoms): from 8 s (5×5×5 k-mesh, light settings) to 18 s (5×5×5 k-mesh, spin-polarised, light settings) on 4 vCPUs (AMD EPYC), summing to 75 s.", "Our DFT code, r²SCAN single point, 8 runs (spin-polarised): from 8 s (22 atoms, 5×5×5 k-mesh, light settings) to 59 s (44 atoms, 64 k-points, light settings) on 16 vCPUs (AMD EPYC), summing to 3.0 min.", "Our DFT code, r²SCAN relaxation, 2 runs (22 atoms, 6×6×6 k-mesh, spin-polarised, 6 steps): 22 to 23 s each on 16 vCPUs (AMD EPYC).", "Our DFT code, r²SCAN single point with band energies (22 atoms, 7×7×7 k-mesh, bands at 47 k-points, spin-polarised): 20 s on 16 vCPUs (AMD EPYC).", "Our DFT code, r²SCAN single point with density of states (22 atoms, 4×4×4 k-mesh, 8×8×8 k-mesh for the density of states, spin-polarised): 10 s on 16 vCPUs (AMD EPYC).", "Our DFT code, r²SCAN+SOC single point with density of states, 2 runs (22 atoms, 4×4×4 k-mesh, 8×8×8 k-mesh for the density of states): 47 to 54 s each on 16 vCPUs (AMD EPYC).", "Our DFT code, r²SCAN+SOC single point with density of states (22 atoms, 4×4×4 k-mesh, 8×8×8 k-mesh for the density of states): 8.0 min on 16 vCPUs (AMD EPYC).", "Together these used 3.8 vCPU-hours."]}}